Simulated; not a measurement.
{"formula": "Ba2ZnWO6", "space_group": "Fm-3m", "property": "electric field gradients and quadrupole couplings", "method": {"name": "r²SCAN", "program": "dft", "known_error": "In our tests on 74 crystals, 83 quadrupole couplings of various elements lay typically 10% from the measured ones, and within 25% four times in five, though small ones can be far off."}, "notes": ["The gradients are for atoms at rest. Vzz is the tensor's principal value of largest size. A coupling is the size of eQVzz/h, for the isotope's tabulated quadrupole moment Q (Stone, IAEA, INDC(NDS)-0833, 2021).", "Spin–orbit coupling is left out, which can move the gradients at and beside W. In our tests it moved some heavy elements' by next to nothing, and Bi's in Bi₂Se₃ by over half.", "The remaining notes are on the crystal's structure and ground state.", "In a wide-gap oxide of Ti, V, Nb, Ta, Mo or W, the gap in r²SCAN is typically 0 to 15% below the measured edge of absorption, by our tests."], "structure": {"cell": {"a": 8.126}, "sites": [["Ba", "8c", 0.25, 0.25, 0.25], ["Zn", "4a", 0, 0, 0], ["W", "4b", 0.5, 0.5, 0.5], ["O", "24e", 0.2627, 0, 0]], "relaxed_in": "r²SCAN", "starting_structure": "a calculated one from the Materials Project"}, "values": {"sites": {"Ba": {"Vzz_1e21_V_per_m2": 0.0}, "Zn": {"Vzz_1e21_V_per_m2": 0.0}, "W": {"Vzz_1e21_V_per_m2": 0.0}, "O": {"Vzz_1e21_V_per_m2": 3.11, "asymmetry": 0.0, "Vzz_axis": "along ⟨100⟩ (along its bonds to W and Zn)", "isotope": "17O", "quadrupole_coupling_size_MHz": 1.92, "highest_NQR_line_MHz": 0.577}}}, "ground_state": {"method": "r²SCAN", "program": "dft", "energy_above_hull_meV_per_atom": 0, "magnetic_order": "none"}, "notes_on_the_results": {"notes": ["By Löwdin's projections, O's p orbital along the axis of Vzz holds 1.64 electrons, and the two across it 1.68 each on average. These counts move charge from anions to cations, so they compare only between sites with like neighbours, and to about 0.03 electron. So small an imbalance says little about the gradient."]}, "run_times": {"this_property": ["r²SCAN single point with electric field gradients (10 atoms, 7×7×7 k-mesh): 4 s on 4 vCPUs (AMD EPYC).", "r²SCAN single point (10 atoms, 7×7×7 k-mesh): 4 s on 4 vCPUs (AMD EPYC).", "Together these used 32 vCPU-seconds."]}}